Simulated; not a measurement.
{"formula": "LaYC3", "space_group": "I2_13", "property": "plasma frequency and Fermi velocity", "method": {"name": "r²SCAN", "program": "The DFT code and BoltzTraP2 26.3.1", "known_error": "In our tests on 28 metals, its plasma frequencies missed the measured ones by 13% in the median and were mostly too high, most of all in the magnets Fe and FeSn, at 1.7 and 2.6 times the measured."}, "notes": ["BoltzTraP2 interpolated the bands from 45 irreducible k-points. The sums over the Fermi surface are at 300 K, without spin–orbit coupling. The plasma frequency is Drude's, unscreened. All electrons are taken to have one mean free path λ, which isn't calculated. Correlations that make electrons heavier are left out."], "structure": {"cell": {"a": 8.546}, "sites": [["La", "8a", 0.3034, 0.3034, 0.3034], ["Y", "8a", 0.0499, 0.0499, 0.0499], ["C", "12b", 0.2862, 0, 0.25], ["C", "12b", 0.4412, 0, 0.25]], "relaxed_in": "r²SCAN", "starting_structure": "a calculated one from the Materials Project"}, "values": {"plasma_frequency_eV": 1.28, "rms_fermi_velocity_1e5_m_per_s": 1.85, "resistivity_times_mean_free_path_1e-16_ohm_m2": 61.7}, "ground_state": {"method": "r²SCAN", "program": "dft", "energy_above_hull_meV_per_atom": 82, "magnetic_order": "none"}, "notes_on_the_results": {"notes": ["On their own k-mesh, these sums have 0.29 states per eV and atom at the Fermi level."]}, "run_times": {"this_property": ["r²SCAN single point with band energies, 2 runs (20 atoms, 6×6×6 k-mesh): 15 s (bands at 23 k-points) and 61 s (bands at 320 k-points) on 16 vCPUs (Intel Xeon).", "r²SCAN single point with band energies (20 atoms, 6×6×6 k-mesh, bands at 45 k-points): 28 s on 4 vCPUs (AMD EPYC 9R45).", "BoltzTraP2, band interpolation and Boltzmann transport, 2 runs (20 atoms, 9 bands): 3 s (23 irreducible k-points) and 3 s (45 irreducible k-points) on 4 vCPUs (AMD EPYC).", "Together these used 23 vCPU-minutes."]}}